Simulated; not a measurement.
{"formula": "CdGa2S4", "space_group": "I-4", "property": "relaxed structure and ground state", "method": {"name": "r²SCAN", "program": "VASP 6.6.1", "in_general": "The crystal is relaxed with density functional theory in VASP, a plane-wave PAW code, using r²SCAN, a meta-GGA functional, with spin. DFT starts from a learned potential's guess (PET-MAD or PET-OMat) where that lies near the starting structure, and from the starting structure too where the guess goes far. A few collinear magnetic orders are tried wherever a moment survives, and the relaxation keeps the starting symmetry unless such an order lowers it. All this is at 0 K, for perfectly ordered crystals, without zero-point energy, spin–orbit coupling, a Hubbard U or long-range dispersion forces. VASP gives the energies, forces and stresses, and our own optimiser moves the atoms and the cell, with the stress corrected for the finite cutoff."}, "structure": {"cell": {"a": 5.596, "c": 10.209}, "sites": [["Cd", "2a", 0, 0, 0], ["Ga", "2b", 0, 0, 0.5], ["Ga", "2c", 0, 0.5, 0.25], ["S", "8g", 0.2333, 0.2275, 0.6353]], "relaxed_in": "r²SCAN", "starting_structure": "a measured one from the Crystallography Open Database", "before_relaxation": {"space_group": "I-4", "cell": {"a": 5.576, "c": 10.074}, "sites": [["Cd", "2a", 0, 0, 0], ["Ga", "2b", 0, 0, 0.5], ["Ga", "2c", 0, 0.5, 0.25], ["S", "8g", 0.23, 0.24, 0.64]]}}, "values": {"volume_Å3_per_atom": 22.84, "density_g_per_cm3": 3.95, "formation_energy_eV_per_atom": -0.844, "cohesive_energy_eV_per_atom": 3.48, "band_gap_eV": 2.71, "least_direct_gap_eV": 2.71, "magnetic_order": "none"}, "measured": ["Measured at an unlisted temperature: a = 5.576 Å and c = 10.074 Å (Hahn et al., Zeitschrift für anorganische und allgemeine Chemie 279, 241, 1955; COD 1537372). The relaxed volume is 2.1% larger. In the measured cell, the relaxed fractional coordinates put every atom within 0.09 Å of its measured place."], "notes_on_the_results": {"notes": ["Relaxed CdGa₂S₄: space group I-4, 7 atoms in the primitive cell, 22.84 Å³ per atom, 3.95 g/cm³", "Neighbours: Cd has 4 S at 2.54 Å [CdS₄ tetrahedron, angles 107 to 114°]. Ga1 has 4 S at 2.29 Å [GaS₄ tetrahedron]. Ga2 has 4 S at 2.28 Å [GaS₄ tetrahedron, angles 105 to 118°]. S has 2 Ga at 2.28 and 2.29 Å (112° apart) and 1 Cd at 2.54 Å. The shortest Cd–Ga distance is 3.79 Å and Ga–Ga 3.79 Å.", "Formation energy: −0.844 eV per atom, from hcp Cd (space group P6_3/mmc), α-Ga (space group Cmce) and orthorhombic S₈ (space group Fddd).", "Magnetism: no moments survive from a start with parallel spins.", "Band gap (r²SCAN): 2.71 eV, direct, at Γ."]}, "run_times": {"this_calculation": ["VASP, r²SCAN single point, 2 runs (7 atoms): 2.0 min (32 k-points, spin-polarised, light settings) and 2.4 min (128 k-points) on 4 vCPUs (Intel Xeon).", "The learned potential PET-OMat, finite-difference Hessian to precondition DFT's relaxation (7 atoms): 10 s on 4 vCPUs (Intel Xeon).", "VASP, r²SCAN relaxation (7 atoms, 32 k-points, 3 steps): 3.7 min on 4 vCPUs (Intel Xeon).", "VASP, r²SCAN single point with band energies (7 atoms, 4×4×4 k-mesh, bands at 98 k-points): 5.1 min on 4 vCPUs (Intel Xeon).", "Together these used 53 vCPU-minutes."]}}